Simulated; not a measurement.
{"formula": "CaLa4Y2", "space_group": "R-3m", "property": "magnetic moments under pressure", "method": {"name": "r²SCAN, from cells of slightly less and more volume with the shape and atoms relaxed, at 0 K", "program": "dft", "known_error": "In our tests of r²SCAN on three strongly magnetic metals, the net moment's fall with pressure was within 12% of the measured one in two of them, but three times too small in YFe₂, and in 29 crystals whose d ln m/d ln V was 1 or more, another meta-GGA found no magnetic order in half, and typically differed by a factor of two in the rest."}, "notes": ["The remaining notes are on the crystal's structure and ground state.", "r²SCAN can give a metal moments that are too large, or that the real one lacks, and can choose the wrong order."], "values": {"log_moment_slope_with_log_volume": 1.04, "hydrostatic_bulk_modulus_GPa": 25.5}, "structure": {"cell": {"a": 3.764, "c": 64.397}, "sites": [["Ca", "3a", 0, 0, 0], ["La", "6c", 0, 0, 0.1427], ["La", "6c", 0, 0, 0.2824], ["Y", "6c", 0, 0, 0.4298]], "relaxed_in": "r²SCAN", "starting_structure": "a calculated one from the Alexandria database"}, "ground_state": {"method": "r²SCAN", "program": "dft", "energy_above_hull_meV_per_atom": 14, "magnetic_order": "antiferromagnetic"}, "notes_on_the_results": {"notes": ["With 2% less and more volume (steps of 0.02 in ln V), and the shape and atoms relaxed, in the same magnetic order, the pressure changes by +0.52 and −0.50 GPa, which is a bulk modulus of 25.5 GPa. Each 1% of volume changes a by 0.33% and c by 0.35%.", "The integral of the spin density's size, which is 0.66 μB per atom, changes by −2.19% when squeezed and by +1.98% when stretched, so d ln m/d ln V is 1.04."]}, "run_times": {"this_property": ["r²SCAN relaxation in a fixed cell, 7 runs (14 atoms, 169 k-points, spin-polarised): from 41 s (2 steps) to 2.2 min (1 step) on 16 vCPUs, summing to 7.5 min."]}}